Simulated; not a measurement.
{"step": "SiIOC(CH3)(CHC(CH3)(O))* → SiOC(CH3)(CHC(CH3)(O))* + I*", "face": "MnP-type RhSi(011)", "about": "Part of a network of reactions for the thermal atomic layer deposition of RhSi on itself. The slab was cut from the crystal at rev-vdW-DF2's lattice (a = 5.570, b = 3.107, c = 6.393 Å), and is 7.0 Å thick, with its lowest 50% of atoms held and Si outermost. In rev-vdW-DF2 it had the lowest surface energy of 38 endings of 9 low-index faces that aren't polar, each in its smallest cell, at chemical potentials midway between those of the film's equilibria with its two neighbouring solids. In rev-vdW-DF2's tests of this slab with Cl, CO and an adatom, a finer k-mesh than the energies' moved an energy of adsorption by up to 0.02 eV (1.2%), and more held layers by 0.05 eV (3.8%), where the percentages are of those energies' mean size. The film is taken to be this form of the crystal, though it may grow in another, or be amorphous.", "method": "Plane-wave PAW DFT in our DFT code. rev-vdW-DF2 made the structures and vibrations, from starts that learned potentials proposed, and r²SCAN+rVV10, optB88-vdW and RPBE are single points on those structures. optB88-vdW is close kin to rev-vdW-DF2, so their agreement shows little, and RPBE has no dispersion, so it binds large fragments too weakly. A star marks what is adsorbed. Each fragment is alone in its cell on a clean face, where a film that grows is crowded and rough. Energies are electronic, with no zero-point energy unless they say so. The slab is Rh48Si48, with its lowest 48 atoms held, in a cell of 1.58 nm² by 25 Å, with a dipole correction. Its k-mesh is 2×2 shifted for structures and 2×2 shifted for energies, which are extrapolated from a Gaussian smearing of 0.2 eV. Each energy had a search for lower electronic states. rev-vdW-DF2's also tested for a magnet, and the other methods have spin only where it found one. Wavenumbers are with the slab held still, so by the reduced mass the stretch of a bond to one of its atoms is too low, by up to about half where that atom is much the lighter. Reactants and products are each at their lowest found, and apart, from runs that aren't among those timed here. Atoms count as bonded within 1.22 times the sum of their covalent radii plus 0.1 Å, and hollows of different stacking aren't told apart.", "search": "The learned potential PET-MAD began 18 scans and 40 guesses with the bonds half made, and refined the lowest, which it also tried at 24 other places. Another learned potential climbed from 32 copies of the lowest tops. DFT tried 4 of the lowest paths, and a lower one may exist. Moves between sites and conformers are taken to be faster than the step. One calculator jumped between all these structures, which is the likely cause of any warning on its trajectory's energy.", "known_errors": ["Against 15 barriers of small molecules on Ru, Rh, Ir and NiAl, derived from measurements (three are those of functionals that match molecular beams, one of them RPBE), the mean absolute error was 0.41 eV (46% of the mean size) in rev-vdW-DF2, 0.50 (55%) in r²SCAN+rVV10, 0.35 (39%) in optB88-vdW and 0.16 (18%) in RPBE. On average rev-vdW-DF2 put the 7 from the gas 0.56 eV (77%) too low, the 5 splittings on the surface 0.29 eV (31%) too low and the 3 recombinations 0.28 eV (22%) too high. In rev-vdW-DF2, 29 differences between them of over 0.2 eV (0.87 on average) were 58% off, and 86% had the right sign. So rev-vdW-DF2 missed our pass mark (0.2 eV and 25%, with differences under 50% off and 85% right in sign). RPBE met it. Trends between faces are barely tested. No measured case had a halogen, a precursor or a large ligand, or was on Mo or a silicide.", "A random 162 steps were searched again on PET-MAD alone, about three times as hard and from another seed. In rev-vdW-DF2 its top was over 0.1 eV lower (about 14% of a typical barrier) in 24, and that much higher in 11. Only 10 of the lower ones were converged saddles that lead to the products, and those were at most 0.5 eV lower.", "As a test of the program alone, VASP made r²SCAN+rVV10 single points on the same structures for 1099 steps of smaller fragments without spin. Its barriers differed from our DFT code's by a mean 0.004 eV (0.6% of their mean size), and by at most 0.03."], "outcome": "The top is a saddle that was converged on DFT's forces, with a negative curvature along its mode. DFT relaxations from its two sides gave the structures before and after it. Those could stop at 0.05 eV/Å, so either may be a shelf and no true minimum.", "top_above_the_reactants_eV": {"rev-vdW-DF2": 0.82, "r²SCAN+rVV10": 0.94, "optB88-vdW": 0.79, "RPBE": 0.81, "range": "0.15 eV, 18% of their mean size (0.15 eV without RPBE)"}, "reaction_energy_eV": {"rev-vdW-DF2": 0.49, "r²SCAN+rVV10": 0.56, "optB88-vdW": 0.49, "RPBE": 0.48, "range": "0.08 eV, 16% of their mean size (0.07 eV without RPBE)", "signs": "agree"}, "rates": {"about": "By transition-state theory, at kT/h over the highest in free energy of the top and the two sides, with no tunnelling, diffusion or count of equivalent paths. Where two fragments meet, a constant is per site, and is to be multiplied by both coverages. The adsorbate's atoms vibrate harmonically on a rigid slab, with imaginary modes and those under 50 cm⁻¹ raised to that, which understates the entropy of what is loosely bound.", "°C": [200, 300, 400], "forward": {"rev-vdW-DF2_zero_point_change_to_the_top_eV": -0.02, "rev-vdW-DF2_prefactor_over_the_top_at_300_°C_per_s": "3.9e+12", "log10_rate_constant_per_s": {"rev-vdW-DF2": [4.1, 5.6, 6.6], "r²SCAN+rVV10": [2.8, 4.5, 5.7], "optB88-vdW": [4.4, 5.8, 6.9], "RPBE": [4.2, 5.7, 6.7], "range": [1.6, 1.3, 1.2], "range_without_RPBE": [1.6, 1.3, 1.2]}}, "backward": {"rev-vdW-DF2_zero_point_change_to_the_top_eV": -0.01, "rev-vdW-DF2_prefactor_over_the_top_at_300_°C_per_s": "1.9e+12", "log10_rate_constant_per_s": {"rev-vdW-DF2": [8.8, 9.4, 9.9], "r²SCAN+rVV10": [8.3, 9.0, 9.5], "optB88-vdW": [9.2, 9.7, 10.1], "RPBE": [8.9, 9.5, 9.9], "range": [0.9, 0.7, 0.6], "range_without_RPBE": [0.9, 0.7, 0.6]}}}, "in_rev-vdW-DF2": {"apart": {"SiIOC(CH3)(CHC(CH3)(O))*": "O to 1 Si; C to 1 Si; Si to 2 Rh; I to 1 Rh", "SiOC(CH3)(CHC(CH3)(O))*": "O to 1 Si; C to 1 Si; Si to 2 Rh and 1 Si", "I*": "I to 2 Rh and 1 Si"}, "along_the_path": {"before": {"eV_against_the_top_on_the_structures_mesh": -0.79, "parting_Si15–I16_Å": 2.59, "bonded": "O to 1 Si; C to 1 Si; Si to 2 Rh; I to 1 Rh"}, "top": {"eV_against_the_top_on_the_structures_mesh": 0.0, "parting_Si15–I16_Å": 5.03, "bonded": "O to 1 Si; C to 1 Si; Si to 2 Rh and 1 Si; I to 2 Rh"}, "after": {"eV_against_the_top_on_the_structures_mesh": -0.37, "parting_Si15–I16_Å": 6.68, "bonded": "O to 1 Si; C to 1 Si; Si to 2 Rh and 1 Si; I to 1 Si"}}, "at_the_top": {"bonds_to_the_slab_Å": {"O6–Si(s)": [1.69], "C9–Si(s)": [1.97], "Si15–Rh(s)": [2.29, 2.3], "Si15–Si(s)": [2.92], "I16–Rh(s)": [2.81, 3.16]}, "own_bonds_Å": {"C1–C5": 1.5, "C5–O6": 1.38, "C5–C7": 1.36, "C7–C9": 1.5, "C9–C10": 1.52, "C9–O14": 1.48, "O14–Si15": 1.64}, "bader_charge_e": -0.93, "bader_charges_e": {"C1": 0.03, "C5": 0.49, "O6": -1.35, "C7": -0.05, "C9": -0.15, "C10": 0.04, "O14": -1.3, "Si15": 1.49, "I16": -0.25}, "work_function_eV": {"clean": 4.84, "with_it": 4.72}, "d_band_centre_of_the_bonded_atoms_when_clean_eV": -2.06, "largest_move_of_a_slab_atom_Å": 0.25, "wavenumbers_cm-1": "30i 37 64 90 95 102 131 143 175 194 219 241 268 276 295 334 360 418 486 514 612 654 712 804 863 885 936 1009 1013 1026 1073 1142 1155 1307 1350 1357 1409 1420 1425 1432 1581 2916 2927 2973 3002 3012 3035 3061", "structure_Å": "C1 0.00 0.00 2.89; H2 -0.15 0.74 2.09; H3 0.54 0.51 3.71; H4 -0.98 -0.33 3.26; C5 0.82 -1.14 2.39; O6 2.05 -0.73 1.90; C7 0.42 -2.44 2.49; H8 -0.59 -2.56 2.90; C9 1.08 -3.75 2.17; C10 0.48 -4.88 2.99; H11 -0.60 -4.96 2.79; H12 0.64 -4.70 4.06; H13 0.95 -5.84 2.71; O14 2.53 -3.75 2.48; Si15 3.56 -3.69 1.21; I16 7.04 -0.11 1.84; Si(s) 2.24 -0.63 0.22; Si(s) 0.83 -3.97 0.23; Rh(s) 2.85 -2.81 -0.78; Rh(s) 4.90 -4.74 -0.34; Rh(s) 7.18 -1.31 -0.69; Rh(s) 8.72 1.23 -0.47"}}, "run_times": ["a search for a fragment's poses with the learned potential PET-MAD (112 atoms): 1,337 s on 16 vCPUs (Intel Xeon).", "a search for a step's saddles with the learned potential PET-MAD (112 atoms): 1,797 s on 16 vCPUs (AMD EPYC).", "rev-vdW-DF2 search for a saddle and its ends in our DFT code, with the learned potential PET-MAD choosing the steps, 2 runs (112 atoms): 772 to 1,843 s each on 16 vCPUs (AMD EPYC).", "rev-vdW-DF2 relaxation of a slab in our DFT code (96 atoms): 34 s on 16 vCPUs (AMD EPYC).", "rev-vdW-DF2 single point on a slab in our DFT code, with a search for lower electronic states, 3 runs (96 to 112 atoms): 30 to 654 s each on 16 vCPUs (AMD EPYC, Intel Xeon).", "r²SCAN+rVV10 single point on a slab in our DFT code, with a search for lower electronic states, 2 runs (96 to 112 atoms): 138 to 164 s each on 16 vCPUs (AMD EPYC).", "optB88-vdW single point on a slab in our DFT code, with a search for lower electronic states, 2 runs (96 to 112 atoms): 26 to 54 s each on 16 vCPUs (AMD EPYC, Intel Xeon).", "RPBE single point on a slab in our DFT code, with a search for lower electronic states, 2 runs (96 to 112 atoms): 19 to 34 s each on 16 vCPUs (AMD EPYC).", "searches for saddles and their ends with a learned potential, and not DFT (112 atoms): 39 s on one shared H100.", "rev-vdW-DF2 force constants of an adsorbate by finite differences in our DFT code, 3 runs (112 atoms): 914 to 1,932 s each on 16 vCPUs (Intel Xeon)."]}